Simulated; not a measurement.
{"formula": "CaIrO3", "space_group": "Cmcm", "property": "relaxed structure and ground state", "method": {"name": "LDA", "program": "dft", "in_general": "The crystal is relaxed with density functional theory in a plane-wave PAW code, using LDA, the local density approximation, with spin. DFT starts from a learned potential's guess (PET-MAD or PET-OMat) where that lies near the starting structure, and from the starting structure too where the guess goes far. A few collinear magnetic orders are tried wherever a moment survives, and the relaxation keeps the starting symmetry unless such an order lowers it. All this is at 0 K, for perfectly ordered crystals, without zero-point energy, spin–orbit coupling, a Hubbard U or long-range dispersion forces.", "caveats": ["Its PAW files were made for PBE, and in tests two programs' LDA formation energies typically differed by 0.01 eV per atom, and by 0.02 in oxides."]}, "values": {"volume_Å3_per_atom": 10.78, "density_g_per_cm3": 8.64, "formation_energy_eV_per_atom": -2.061, "band_gap_eV": 0.0, "magnetic_order": "none"}, "structure": {"cell": {"a": 3.145, "b": 9.542, "c": 7.182}, "sites": [["Ca", "4c", 0, 0.2474, 0.25], ["Ir", "4a", 0, 0, 0], ["O", "4c", 0, 0.9234, 0.25], ["O", "8f", 0, 0.3727, 0.5491]], "relaxed_in": "LDA", "starting_structure": "a measured one from the Crystallography Open Database", "before_relaxation": {"space_group": "Cmcm", "cell": {"a": 3.136, "b": 9.884, "c": 7.299}, "sites": [["Ca", "4c", 0, 0.2504, 0.25], ["Ir", "4a", 0, 0, 0], ["O", "4c", 0, 0.925, 0.25], ["O", "8f", 0, 0.3728, 0.5504]]}}, "measured": ["Measured at 293 K: a = 3.136 Å, b = 9.884 Å and c = 7.299 Å (Martin et al., American Mineralogist, 2007; COD 9010357). The relaxed volume is 4.7% smaller. In the measured cell, the relaxed fractional coordinates put every atom within 0.03 Å of its measured place."], "notes_on_the_results": {"notes": ["Relaxed CaIrO₃: space group Cmcm, 10 atoms in the primitive cell, 10.78 Å³ per atom, 8.64 g/cm³", "Neighbours: Ca has 8 O (2 at 2.30, 4 at 2.42 and 2 at 2.46 Å) [1 more O at 3.09 Å]. Ir has 6 O (2 at 1.94 and 4 at 2.02 Å) [IrO₆ octahedron, angles 78 to 102°]. O1 has 2 Ir at 1.94 Å (136° apart) and 2 Ca at 2.30 Å. O2 has 2 Ir at 2.02 Å (102° apart) and 3 Ca (2 at 2.42 and 1 at 2.46 Å). The shortest Ca–Ir distance is 2.97 Å, Ca–Ca 3.15 Å and Ir–Ir 3.15 Å.", "Formation energy: −2.061 eV per atom, from fcc Ca (space group Fm-3m), fcc Ir (space group Fm-3m) and O₂ molecules.", "Magnetism: no moments. No lower state came from starting with parallel or opposed spins.", "Band gap (LDA): none, so it is a metal. The density of states at the Fermi level, averaged over about 0.1 eV, is 0.71 per eV per atom."]}, "run_times": {"this_calculation": ["LDA single point, 13 runs: from 3 s (10 atoms, 162 k-points, light settings) to 13 s (20 atoms, 80 k-points, spin-polarised, light settings) on 4 vCPUs (AMD EPYC), summing to 90 s.", "LDA relaxation (10 atoms, 400 k-points, 6 steps): 16 s on 4 vCPUs (AMD EPYC).", "LDA single point with band energies (10 atoms, 432 k-points, bands at 355 k-points): 5 s on 16 vCPUs (AMD EPYC).", "Together these used 8.4 vCPU-minutes."]}}